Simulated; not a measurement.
{"formula": "LaInF6", "space_group": "Fm-3m", "property": "elastic stiffness", "method": {"name": "r²SCAN, from the stresses under strains of about 1% with the atoms relaxed, at 0 K", "program": "dft", "known_error": "In our tests of r²SCAN on semiconductors and insulators without moments, the bulk modulus was typically 6% from the measured one (167 crystals), and the shear modulus 4%, mostly too high (57)."}, "notes": ["The constants are the independent ones, in Voigt's notation.", "The first three moduli are a polycrystal's, as Hill's means of Reuss's and Voigt's bounds, and they give the sound speeds and the Debye temperature. The hydrostatic bulk modulus is a single crystal's, in the limit of zero pressure. The minimum conductivity is Cahill's estimate of what vibrations alone would carry in the same solid fully disordered, at high temperature, and isn't the crystal's.", "An elastically stable crystal can still have unstable vibrations.", "The remaining notes are on the crystal's structure and ground state.", "The gap of a halide in r²SCAN is typically 25 to 35% too narrow, by our tests."], "caution": "Some of these results are doubtful; see the notes after them.", "values": {"bulk_modulus_GPa": 75.6, "shear_modulus_GPa": 26.0, "young_modulus_GPa": 70.0, "poisson_ratio": 0.35, "elastically_stable": true, "elastic_constants_GPa": {"C11": 191, "C12": 17.9, "C44": 8.0}, "density_g_per_cm3": 3.57, "hydrostatic_bulk_modulus_GPa": 75.6, "bulk_modulus_bounds_GPa": [75.6, 75.6], "shear_modulus_bounds_GPa": [12.7, 39.4], "universal_anisotropy_index": 11, "bulk_over_shear_modulus": 2.9, "young_moduli_along_x_y_z_GPa": [188, 188, 188], "linear_compressibilities_along_x_y_z_per_TPa": [4.41, 4.41, 4.41], "longitudinal_sound_speed_km_per_s": 5.56, "transverse_sound_speed_km_per_s": 2.7, "mean_sound_speed_km_per_s": 3.04, "debye_temperature_K": 326, "minimum_lattice_thermal_conductivity_W_per_m_K": 0.79}, "structure": {"cell": {"a": 8.814}, "sites": [["La", "4a", 0, 0, 0], ["In", "4b", 0.5, 0.5, 0.5], ["F", "24e", 0.2644, 0, 0]], "relaxed_in": "r²SCAN", "starting_structure": "a calculated one from the Alexandria database"}, "ground_state": {"method": "r²SCAN", "program": "dft", "energy_above_hull_meV_per_atom": 93, "magnetic_order": "none"}, "notes_on_the_results": {"notes": ["The crystal is so anisotropic that its polycrystal's shear modulus, and what follows from that, is only a rough guide."]}, "run_times": {"this_property": ["r²SCAN relaxation in a fixed cell for the elastic constants, 2 runs (8 atoms, 5×5×5 k-mesh, 3 steps): 14 to 16 s each on 4 vCPUs."]}}